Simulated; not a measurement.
{"formula": "BaGeSi", "space_group": "Pmmm", "property": "orbital make-up of the electronic states", "method": {"name": "r²SCAN, with Löwdin's projections of the states", "program": "our DFT code", "known_error": "In our tests on 61 crystals, our DFT code and VASP agreed within 0.05 eV on a centre and 1 point on a share nine times in ten, but another choice of orbitals often changes a share by 10 to 60% of itself, and typically moves a centre by 0.1 eV, or by 0.3 for an early metal's d and 0.7 for a metal's p."}, "notes": ["Our DFT code projects the states on free atoms' orbitals, made orthogonal by Löwdin's method, and our own script averages over energy, so counts and shares are approximate.", "A shell's centre is the mean energy of the middle 80% of its filled states, over all its element's atoms, and its marks are the means around their 10% and 90% points. Its count includes its share of the bonds, so a formally empty shell has one too.", "Energies are from the Fermi level, and states are counted down to −17 eV. A shell may have gaps between its marks, so its centre is a mean and needn't be a level. Weight in a distant band can pull a mark far out, and the centre too.", "Densities of states are of both spins, and are converged to about 5%, except beside narrow peaks and in dips. Those at the Fermi level are averaged over about 0.1 eV, so beside a steep edge they take in its tail.", "The rest of the states lies in shells that aren't named, such as most elements' outer s, or in no orbital, as between the atoms. Most metals' empty p shells aren't projected on, so their neighbours' counts and shares take in part of that weight.", "The empty d shell of Ba is projected on for the shares, and not for the counts.", "The d shell of Ba is wide enough to take in part of the neighbours' states, so its weight at the Fermi level can be too high.", "These states are calculated without spin–orbit coupling, which would split Ba 5p."], "caution": "The crystal's structure or ground state is in some doubt; see the notes after the results.", "values": {"filled_shells": {"Ba 5p": {"electrons_per_atom": 6.0, "centre_eV": -13.74, "lower_mark_eV": -14.2, "upper_mark_eV": -12.7}, "Ge 4s": {"electrons_per_atom": 1.6, "centre_eV": -8.14, "lower_mark_eV": -10.4, "upper_mark_eV": -2.5}, "Ge 4p": {"electrons_per_atom": 3.3, "centre_eV": -2.42, "lower_mark_eV": -6.9, "upper_mark_eV": -0.5}, "Si 3p": {"electrons_per_atom": 3.1, "centre_eV": -3.37, "lower_mark_eV": -8.8, "upper_mark_eV": -0.9}}, "states_at_the_fermi_level_per_eV_per_atom": 0.35, "mean_states_per_eV_per_atom_in_ranges_from_the_fermi_level": {"−1.5 to 0 eV": 0.47, "−0.3 to 0 eV": 0.4, "0 to 0.3 eV": 0.31, "0 to 1.5 eV": 0.39}, "shares_at_the_fermi_level_percent": {"Ge 4p": 36, "Ba 5d": 34, "Si 3p": 18, "Ge 4s": 4, "the rest": 7}, "states_at_the_fermi_level_per_eV_per_atom_of_its_element": {"Ba 5d": 0.36, "Ge 4s": 0.045, "Ge 4p": 0.38, "Si 3p": 0.19}}, "structure": {"cell": {"a": 4.05, "b": 4.942, "c": 8.437}, "sites": [["Ba", "1a", 0, 0, 0], ["Ba", "1d", 0.5, 0, 0.5], ["Ge", "2r", 0, 0.5, 0.2986], ["Si", "2t", 0.5, 0.5, 0.1394]], "relaxed_in": "r²SCAN", "starting_structure": "a calculated one from the Alexandria database"}, "ground_state": {"method": "r²SCAN", "program": "our DFT code", "energy_above_hull_meV_per_atom": 65, "magnetic_order": "none"}, "notes_on_the_results": {"notes": ["Within 1.5 eV of the Fermi level the density of states, per eV and atom and averaged over about 0.1 eV, is highest (0.61) at −1.05 eV. Within 1.5 eV of the Fermi level it is lowest (0.27) at +0.30 eV.", "The remaining notes are on the crystal's structure and ground state.", "Another structure of this formula, one from the Materials Project in space group P2_13, lies 18 meV per atom below the crystal."]}, "run_times": {"this_property": ["Our DFT code, r²SCAN single point with density of states, 2 runs (6 atoms, 315 k-points, 1,664-point k-mesh for the density of states): 15 s each on 16 vCPUs (AMD EPYC).", "Of these, the runs added for the analysis of the shells (methods run: r²SCAN) used 4.0 vCPU-minutes.", "Of these, the runs added for the analysis of the Fermi level (methods run: r²SCAN) used 4.0 vCPU-minutes.", "A calculation may also rest on runs that weren't added for it."]}}